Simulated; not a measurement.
{"material": "amorphous Si₉₁Al₉ oxide", "family": "silicate glasses and oxynitrides", "design": {"base": "Si", "second": "Al", "second_percent": 9, "third": null, "third_percent": 0, "fourth": null, "fourth_percent": 0, "nitrogen": 0}, "nominal_atomic_percent": {"Al": 3.05, "O": 66.16, "Si": 30.8}, "method": "One cell of this glass, which learned potentials quenched from the melt and DFT then relaxed. One cell's values scatter about the glass's. Springs kept the hot anions from pairing. So fast a quench leaves more disorder than a real glass has, and the composition may really crystallise or unmix. VASP then calculated the cells in r²SCAN+rVV10 at one k-point, without spin. A cell counts as relaxed if no force is over 0.15 eV/Å. A learned potential proposes how the ions follow a strain or a field, and directions in which it slides are pinned. That can leave one cell's modulus a fifth too high. The moduli are Voigt's averages, an upper bound. Neighbours are counted within 1.32 times the cation's usual distance to its three nearest anions, and their means are over the cations. The mean bond length averages each kind of bond's median. The formation energy is from the elements' crystals and molecules, whose runs had their own cutoff and k-meshes, with no correction. The electrons' responses are plain r²SCAN's. The spectrum is of independent electrons on a finer mesh, with the empty bands raised by HSE06's shift. Tauc's line is fitted where α is 30,000 to 200,000 per cm, and no gap is given where it ends well below the cells' lowest transitions. The index is at 633 nm, from ε∞ in a finite field, with that spectrum's dispersion.", "check_against_measurements": {"summary": "Against measurements on dense films and bulk glasses of oxides and oxynitrides, this method's mean error, and its root-mean-square error in a change, were: density 1% low and 5% (45 cases); Young's modulus 18% low and 21% (29 cases); index 1% high and 3% (34 cases); dielectric constant κ 3% low and 37% (76 cases); Tauc gap 13% low and 23% (31 cases, and 1 with no value). Over amorphous materials of all sorts, they were 1% high and 2% for 50 bond lengths, and 1% high and 13% for 53 coordination numbers. No formation energy or thermal conductivity was compared.", "properties": {"density": {"bar": "met", "least_change_taken_as_resolved": "12%"}, "Young's modulus": {"bar": "missed, with an error in a change of 21% (23% among films), against a bar of 11% and 64% for predicting no change", "least_change_taken_as_resolved": "26%"}, "refractive index": {"bar": "missed, with an error in a change of 4.1% among films, against a bar of 3.5% and 19% for predicting no change", "least_change_taken_as_resolved": "7%"}, "dielectric constant κ": {"bar": "missed, with an error in a change of 37% (45% among films), against a bar of 15% and 90% for predicting no change", "least_change_taken_as_resolved": "57%"}, "Tauc gap": {"bar": "missed, with an error in a change of 23%, against a bar of 9% and 39% for predicting no change", "least_change_taken_as_resolved": "26%"}, "mean bond length": {"bar": "missed, with an error in a change of 2.7% among films, against a bar of 2% and 22% for predicting no change", "least_change_taken_as_resolved": "4%"}, "mean coordination number": {"bar": "missed, with an error in a change of 13% (15% among films), against a bar of 10% and 69% for predicting no change", "least_change_taken_as_resolved": "17%"}}}, "atoms_in_the_cell": {"Al": 4, "O": 66, "Si": 30}, "density_g_per_cm3": 2.269, "youngs_modulus_gpa": 76.006, "mean_coordination": 4.029, "mean_bond_length_angstrom": 1.64, "formation_energy_ev_per_atom": -3.006, "static_dielectric_constant": 3.97, "refractive_index": 1.474, "tauc_gap_ev": 7.317, "bulk_modulus_gpa": 46.921, "shear_modulus_gpa": 30.896, "electronic_dielectric_constant": 2.149, "hse06_gap_between_levels_at_gamma_ev": 5.89, "failures": [], "structure_from_the_learned_potential": {"cubic_cell_side_angstrom": 11.369, "positions_angstrom": {"Al": [[7.432, 6.01, 8.745], [5.785, 7.6, 7.18], [5.22, 2.073, 6.118], [4.622, 10.103, 6.555]], "O": [[0.24, 9.01, 8.089], [9.971, 7.622, 6.532], [0.224, 8.337, 1.661], [4.628, 9.821, 10.425], [8.786, 2.171, 7.893], [4.112, 6.518, 10.599], [10.351, 10.15, 5.981], [2.033, 6.791, 0.725], [8.713, 4.614, 0.249], [3.402, 9.732, 3.054], [10.999, 4.228, 3.834], [0.25, 7.645, 10.375], [9.0, 9.476, 8.041], [4.397, 7.801, 1.49], [10.871, 5.956, 0.857], [4.214, 1.582, 9.585], [4.982, 6.658, 6.049], [4.441, 4.842, 4.239], [11.353, 1.871, 8.277], [2.437, 1.81, 7.717], [3.027, 10.779, 8.619], [3.891, 5.161, 1.47], [1.073, 6.56, 8.033], [5.515, 2.454, 0.384], [5.68, 6.408, 8.64], [8.153, 2.056, 0.763], [8.626, 7.273, 1.017], [4.905, 4.124, 9.853], [1.161, 4.054, 7.25], [7.086, 10.369, 9.404], [6.211, 2.696, 7.351], [4.683, 0.492, 7.041], [9.591, 0.238, 9.474], [1.229, 8.726, 4.149], [0.768, 2.001, 3.126], [6.729, 8.77, 0.099], [10.275, 0.555, 4.209], [4.685, 8.923, 7.949], [0.6, 1.904, 5.761], [9.125, 9.349, 10.7], [3.646, 2.748, 5.6], [8.118, 7.074, 9.866], [3.285, 5.332, 8.281], [5.898, 8.927, 3.432], [3.65, 2.873, 2.775], [7.05, 1.955, 9.758], [10.463, 3.097, 1.466], [8.002, 10.387, 4.542], [1.543, 11.271, 4.305], [3.048, 3.072, 0.137], [7.531, 6.881, 7.144], [9.146, 5.54, 5.311], [6.449, 0.068, 0.266], [6.113, 9.234, 6.037], [1.486, 4.162, 1.924], [3.228, 9.789, 5.645], [10.871, 6.861, 3.779], [9.943, 2.696, 10.28], [7.903, 7.797, 4.775], [5.751, 2.389, 4.459], [7.719, 4.362, 8.751], [10.12, 9.385, 3.468], [3.723, 7.309, 3.917], [2.499, 8.388, 9.379], [8.979, 5.398, 2.706], [2.487, 5.871, 5.819]], "Si": [[9.323, 3.099, 0.338], [4.36, 3.213, 4.203], [6.978, 9.115, 4.622], [11.314, 8.322, 3.261], [8.641, 6.94, 5.931], [4.391, 8.439, 2.979], [6.193, 10.113, 10.757], [4.392, 2.808, 10.649], [8.157, 8.089, 11.09], [2.0, 5.434, 7.301], [9.28, 5.809, 1.177], [10.285, 9.071, 7.168], [4.449, 5.579, 9.342], [3.62, 6.583, 0.764], [7.383, 2.837, 8.409], [2.352, 9.888, 4.304], [0.224, 3.394, 2.569], [6.828, 1.622, 11.326], [9.919, 1.751, 8.967], [0.5, 7.193, 0.549], [0.453, 1.077, 4.393], [3.577, 0.889, 8.282], [1.008, 7.877, 8.963], [8.727, 10.26, 9.412], [10.018, 5.497, 3.932], [3.025, 3.793, 1.61], [1.047, 2.441, 7.202], [3.899, 6.135, 5.023], [3.696, 9.419, 9.182], [9.647, 10.482, 4.548]]}}, "structure_relaxed_by_dft": {"cubic_cell_side_angstrom": 11.366, "positions_angstrom": {"Al": [[7.43, 6.007, 8.742], [5.791, 7.602, 7.188], [5.208, 2.068, 6.125], [4.625, 10.096, 6.562]], "O": [[0.231, 9.019, 8.094], [9.969, 7.625, 6.529], [0.23, 8.325, 1.664], [4.617, 9.812, 10.431], [8.778, 2.17, 7.884], [4.122, 6.517, 10.591], [10.356, 10.153, 5.976], [2.038, 6.781, 0.711], [8.704, 4.612, 0.247], [3.4, 9.733, 3.05], [11.0, 4.226, 3.831], [0.241, 7.63, 10.372], [8.984, 9.477, 8.029], [4.399, 7.807, 1.481], [10.872, 5.944, 0.867], [4.22, 1.566, 9.593], [4.98, 6.682, 6.046], [4.452, 4.84, 4.248], [11.348, 1.877, 8.27], [2.438, 1.814, 7.731], [3.026, 10.769, 8.612], [3.906, 5.163, 1.468], [1.056, 6.566, 8.017], [5.523, 2.473, 0.383], [5.68, 6.401, 8.628], [8.158, 2.053, 0.771], [8.638, 7.274, 1.017], [4.889, 4.115, 9.831], [1.162, 4.058, 7.245], [7.07, 10.369, 9.405], [6.192, 2.692, 7.362], [4.677, 0.491, 7.036], [9.583, 0.239, 9.465], [1.232, 8.715, 4.153], [0.778, 1.999, 3.12], [6.727, 8.773, 0.109], [10.276, 0.565, 4.201], [4.69, 8.918, 7.954], [0.613, 1.901, 5.759], [9.12, 9.35, 10.691], [3.643, 2.756, 5.603], [8.099, 7.075, 9.866], [3.275, 5.353, 8.274], [5.895, 8.926, 3.439], [3.662, 2.873, 2.774], [7.056, 1.946, 9.759], [10.475, 3.103, 1.456], [8.005, 10.388, 4.54], [1.545, 11.265, 4.31], [3.048, 3.072, 0.137], [7.531, 6.875, 7.144], [9.144, 5.53, 5.317], [6.437, 0.074, 0.274], [6.121, 9.24, 6.044], [1.499, 4.17, 1.935], [3.239, 9.774, 5.644], [10.86, 6.856, 3.786], [9.933, 2.698, 10.271], [7.902, 7.795, 4.777], [5.75, 2.368, 4.47], [7.707, 4.358, 8.762], [10.123, 9.382, 3.469], [3.722, 7.304, 3.903], [2.492, 8.376, 9.37], [8.972, 5.39, 2.707], [2.488, 5.874, 5.809]], "Si": [[9.323, 3.1, 0.337], [4.369, 3.212, 4.204], [6.98, 9.117, 4.624], [11.314, 8.313, 3.263], [8.639, 6.935, 5.933], [4.391, 8.441, 2.972], [6.181, 10.113, 10.765], [4.393, 2.804, 10.644], [8.154, 8.09, 11.09], [1.99, 5.444, 7.291], [9.276, 5.805, 1.178], [10.277, 9.077, 7.165], [4.446, 5.579, 9.331], [3.626, 6.583, 0.759], [7.376, 2.832, 8.41], [2.354, 9.88, 4.305], [0.234, 3.395, 2.566], [6.83, 1.624, 11.33], [9.914, 1.751, 8.959], [0.502, 7.182, 0.549], [0.459, 1.077, 4.388], [3.576, 0.884, 8.286], [0.995, 7.875, 8.961], [8.714, 10.261, 9.405], [10.01, 5.489, 3.935], [3.035, 3.796, 1.611], [1.051, 2.443, 7.2], [3.905, 6.141, 5.02], [3.69, 9.408, 9.184], [9.649, 10.486, 4.541]]}}, "run_times": ["melt and quench on the learned potential PET-MAD-S 1.6 (with VASP's single points, to correct its pressure), 6 runs (98 to 103 atoms): 4,566 to 10,377 s each on 4 vCPUs (AMD EPYC).", "r²SCAN+rVV10 relaxation in VASP, 6 runs (98 to 103 atoms): 283 to 410 s each on 16 vCPUs (AMD EPYC).", "r²SCAN response to a field in VASP, 4 runs (98 to 103 atoms): 972 to 3,811 s each on 16 vCPUs (AMD EPYC).", "r²SCAN response to a field in VASP (again, by damped steps, as the Born charges had missed their sum rule), 4 runs (98 to 103 atoms): 1,854 to 3,002 s each on 16 vCPUs (AMD EPYC).", "r²SCAN+rVV10 force constants in VASP, 4 runs (98 to 103 atoms): 431 to 641 s each on 16 vCPUs (AMD EPYC, Intel Xeon).", "r²SCAN+rVV10 elastic constants in VASP, 6 runs (98 to 103 atoms): 645 to 1,342 s each on 16 vCPUs (AMD EPYC).", "HSE06 levels in VASP, 4 runs (98 to 103 atoms): 143 to 332 s each on 16 vCPUs (AMD EPYC).", "r²SCAN optical spectrum in VASP, 4 runs (98 to 103 atoms): 437 to 675 s each on 16 vCPUs (AMD EPYC)."]}